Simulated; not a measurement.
{"formula": "Sr2SiO4", "space_group": "P2_1/c", "property": "doping limits", "method": {"name": "r²SCAN supercells of the charged native defects, at one k-point, corrected for their size, and set against HSE06's band edges, with the energies of some that come near setting a limit from a larger supercell of 252 atoms", "program": "VASP 6.6.1, with our DFT code for the band edges and the permittivity, and pydefect 0.10.1 for the correction", "known_error": "Where two crystals' limits differed by 0.75 eV or more, the one with the lower value had reached the higher measured carrier density in 26 of 26 p-type pairs, mostly against three oxides, and 36 of 47 n-type ones, and in wide gaps the limits can be too hopeful by 0.7 eV or more."}, "notes": ["The limits are from vacancies of Sr, Si and O; the vacancy of a whole SiO₄ ion; interstitial Sr, Si and O; the antisites O on Sr, O on Si, Sr on O, Si on O and Si on Sr. Of the sites of O, only three were calculated. Net charges are in brackets, with any spin. With its electrons paired, each is taken at its usual charges, or, if it has none, at growing charges of both signs, up to one that is too great for it, and beyond 4 only as far as its ions' full charges lead. Unpaired electrons are tried where one of those states has a level for them. A listed state needn't be the defect's stable one anywhere in the gap, and at a high charge may include carriers that the host traps beside it. No molecular ion was calculated as an interstitial. The supercell has 112 atoms, and its images lie 12.1 Å apart. There, at one mean-value k-point, away from Γ, VASP relaxed 154 defect structures with PBEsol, and then, with r²SCAN, each defect's best at each charge that it held. A relaxation stops, often at its first step in the second functional, once it is predicted to gain under 4 meV more in the first or 8 meV in the second, and that gain is counted. One that runs out of steps may have up to 50 meV left. The size correction (after Kumagai and Oba) uses a static permittivity of 9.8 to 14.8 by axis.", "A limit is the Fermi level at which the first of these native defects costs nothing, and says nothing of whether a dopant dissolves or is shallow.", "The remaining notes are on the crystal's structure and ground state.", "The gap in r²SCAN is typically 20 to 30% too narrow, by our tests."], "caution": "Some of these results are doubtful; see the notes after them.", "values": {"host_band_gap_eV": 6.34, "p_type_limit_above_valence_band_eV": null, "n_type_limit_below_conduction_band_eV": 0.87, "growth_for_these_limits": "the best for each doping"}, "structure": {"cell": {"a": 5.672, "b": 7.089, "c": 11.007, "beta": 117.84}, "sites": [["Sr", "4e", 0.0296, 0.0004, 0.3026], ["Sr", "4e", 0.3135, 0.1579, 0.0767], ["Si", "4e", 0.3394, 0.7212, 0.0812], ["O", "4e", 0.155, 0.6773, 0.6411], ["O", "4e", 0.2428, 0.6817, 0.4291], ["O", "4e", 0.2908, 0.0042, 0.5699], ["O", "4e", 0.3459, 0.2307, 0.8222]], "relaxed_in": "r²SCAN", "starting_structure": "a calculated one from the Materials Project"}, "ground_state": {"method": "r²SCAN", "program": "our DFT code", "energy_above_hull_meV_per_atom": 0, "magnetic_order": "none"}, "notes_on_the_results": {"notes": ["Aligned by the mean electrostatic potential, HSE06's valence-band top lies 0.79 eV below r²SCAN's, and its conduction-band bottom 0.13 eV above r²SCAN's, whose gap is 5.41 eV with the supercell's settings. The chemical potentials are bounded by the crystal's competing phases, calculated in our DFT code with r²SCAN at 0 K, and by O₂ at 1000 K and 1 bar, with free energies from CODATA and the NIST-JANAF tables. Any lower form of its own formula is ignored.", "With r²SCAN, VASP also relaxed the defects that come within 0.2 eV of setting the n-type limit in a larger supercell, of 252 atoms whose images lie 15.3 Å apart, and corrected them likewise. That changed their energies by +0.04 eV for the Sr vacancy (2−). The results include those changes, while the structures and the other defects' energies are the first cell's. The first cell alone gave an n-type limit of 0.89 eV. In our tests, doubling the cell once more moved such defects' pinning levels by 0.03 eV on average, either way, and by 0.16 at most.", "p-type limit: not settled, since a calculation gave no energy for interstitial Si (4+), which might pin first. The structures that did settle put it at 0.93 eV or more, counted from the valence-band top into the gap. With the Fermi level at that value, the O vacancy (2+) and the SiO₄ vacancy (4+) cost nothing. This is with chemical potentials, counted from the elements at 0 K, of −5.18 eV for Sr, −8.32 eV for Si and −1.10 eV for O, in equilibrium with O₂ gas at 1000 K and 1 bar.", "In that growth, with the Fermi level at the valence-band top, the formation energies, in the order in which the donors would pin it, are −1.85 eV for the O vacancy (2+), −3.70 eV for the SiO₄ vacancy (4+), −1.02 eV for the SiO₄ vacancy (3+, spin 1/2), −1.00 eV for Sr on O (4+), 1.00 eV for Si on O (6+), 0.72 eV for Si on Sr (2+), 0.92 eV for interstitial Sr (2+), 2.37 eV for Si on O (5+, spin 1/2), 3.31 eV for Si on O (4+), 2.79 eV for Sr on O (3+, spin 1/2), 7.08 eV for Si on O (3+, spin 1/2), 2.56 eV for the O vacancy (+, spin 1/2), 5.78 eV for Sr on O (2+), 4.63 eV for O on Si (+, spin 1/2), 9.53 eV for Si on O (2+), 5.61 eV for Si on Sr (+, spin 1/2), 6.36 eV for interstitial Sr (+, spin 1/2), 10.75 eV for Sr on O (+, spin 1/2) and 13.84 eV for Si on O (+, spin 1/2). For a lower form of Si on O (6+) there is only a rough estimate from PBEsol, by which it would pin the Fermi level later. Around the O vacancy (2+), one O atom nearby moves 1.0 Å towards the site, and then has 2 Si at 1.72 to 1.77 Å and 2 Sr at 2.59 Å, while one other O atom moves 0.7 Å towards the site.", "n-type limit: 0.87 eV, counted from the conduction-band bottom into the gap. With the Fermi level there, the Sr vacancy (2−) costs nothing. This is in the growth that favours n-type doping most, with chemical potentials, counted from the elements at 0 K, of −0.61 eV for Sr, −0.49 eV for Si and −5.34 eV for O, in equilibrium with solid SrO from the Materials Project and solid SrSi from the Materials Project.", "In that growth, with the Fermi level at the conduction-band bottom, the formation energies, in the order in which the acceptors would pin it, are −1.73 eV for the Sr vacancy (2−), −1.54 eV for the Si vacancy (4−), −0.17 eV for interstitial O (2−), −0.22 eV for O on Si (6−), 0.13 eV for O on Sr (4−), 2.19 eV for O on Si (5−, spin 1/2), 1.58 eV for the Si vacancy (3−, spin 1/2), 2.06 eV for O on Sr (3−, spin 1/2), 1.43 eV for Si on O (2−), 4.62 eV for O on Si (4−), 8.06 eV for Sr on O (4−), 6.59 eV for O on Si (3−, spin 1/2), 7.42 eV for Sr on O (3−, spin 1/2), 5.08 eV for O on Sr (2−), 2.84 eV for Si on O (−, spin 1/2), 3.20 eV for the Sr vacancy (−, spin 1/2), 3.28 eV for interstitial O (−, spin 1/2), 7.91 eV for Sr on O (2−), 10.23 eV for O on Si (2−), 8.05 eV for Sr on O (−, spin 1/2), 11.00 eV for O on Sr (−, spin 1/2) and 13.60 eV for O on Si (−, spin 1/2). Where a defect costs more at a greater charge, by these energies it never takes that charge with the Fermi level in the gap. For a lower form of O on Si (6−) and a lower form of Sr on O (4−) there is only a rough estimate from PBEsol, by which each would pin the Fermi level later. Around the Sr vacancy (2−), its 6 nearest O (at first 2.40 to 2.83 Å away) move by 0.1 to 0.4 Å outwards.", "HSE06 often falls short in a gap this wide. DD-RSH-CAM, a hybrid whose exact exchange follows the crystal's screening in r²SCAN, puts the band edges 8.3 eV apart, by our DFT code and without spin–orbit coupling. In oxides that is often 0.5 eV or more too wide. With its edges in place of HSE06's, the same defects would give an n-type limit of 1.43 eV. In our tests on four oxides and nitrides, published n-type limits lay within about 0.2 eV of DD-RSH-CAM's, and three p-type ones between the two hybrids'.", "The O vacancy (3+), O on Sr (2+), O on Sr (+) and O on Si (2+) are left out, since each doesn't hold that charge here, and takes electrons from the valence band or from distant atoms. Si on O (4−) and Si on O (3−) are left out, since each doesn't hold that charge here, and gives electrons to the conduction band or to distant atoms. Whether a defect holds a charge was tested only in PBEsol or r²SCAN, so a state that is left out might be held with the Fermi level between r²SCAN's band edge and HSE06's. One of the runs for each of interstitial Si (4+), O on Si (2+) and interstitial O (2−) gave no usable energy, so a cheaper form may have been missed. A hole or an electron in a wide orbital that is made of a band's own states is taken to move with that band's edge from r²SCAN to HSE06. The formation energies above include that change, which is 0.79 eV for O on Sr (−, spin 1/2)."]}, "run_times": {"this_property": ["Our DFT code, r²SCAN single point (28 atoms, 24 k-points): 17 s on 4 vCPUs (AMD EPYC).", "Our DFT code, HSE06 single point with band energies (28 atoms, 18 k-points, bands at 6 k-points): 2.5 min on 16 vCPUs (AMD EPYC).", "Our DFT code, r²SCAN single point with band energies (28 atoms, 48 k-points, bands at 4 k-points): 12 s on 16 vCPUs (AMD EPYC).", "Our DFT code, r²SCAN DFPT Γ-point phonons, permittivity and Born charges with their ground state (28 atoms, 24 k-points, further k-points of its own for the field's response): 69 s on 16 vCPUs (AMD EPYC).", "pydefect, finite-size charge corrections, 191 runs: 2 to 4 s each on 4 vCPUs, summing to 7.0 min.", "Our DFT code, r²SCAN DFPT permittivity and Born charges with their ground state (28 atoms, 24 k-points, further k-points of its own for the field's response): 14 s on 16 vCPUs (AMD EPYC).", "Our DFT code, RPA@r²SCAN dielectric matrix at one q-point with its ground state (28 atoms, 2 k-points, 1,633 empty bands, 150 eV screening cutoff): 58 s on 16 vCPUs (AMD EPYC).", "Our DFT code, DD-RSH-CAM single point (28 atoms, 18 k-points): 85 s on 16 vCPUs (AMD EPYC).", "Our DFT code, DD-RSH-CAM's screened stand-in single point with band energies (28 atoms, 18 k-points, bands at 6 k-points): 3.3 min on 16 vCPUs (AMD EPYC).", "Its runs, timed or not, include those on the perfect crystal, and any on an element, but not those behind its hull of competing phases."]}}